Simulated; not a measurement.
{"formula": "Fe2RhAl3", "space_group": "P4/mmm", "property": "optical response and colour of a metal", "method": {"name": "r²SCAN", "program": "dft", "known_error": "In our tests on 21 metals, its reflectance near 633 nm missed the measured one by 4 percentage points in the median, but by 19 to 28 in copper, TiN and AuAl₂, and in an earlier test by 38 in VN."}, "notes": ["The spectrum is that of independent particles, without local fields or spin–orbit coupling. The free electrons' damping isn't calculated, but taken as 0.1 eV. The transitions between bands are smeared by 0.1 eV, and their lifetimes, which would smooth peaks and dips, are left out.", "A reflectance is a flat surface's at normal incidence, and the colour is that of its mirror reflection in daylight. They and ε are means over polarisations. The film is free-standing and has that mean ε, and the sunlight is AM1.5G. The sphere is far smaller than the wavelength, and a value for a range is a mean over photon energy.", "These are the figures of the magnetic order that is given, and can change much with that order. The plasma energy and colour can be far off if the moments are false. Its magnetic order, with its orbitals, has less symmetry than the structure, and so adds to any difference between polarisations. Domains, or warmth, would average that part out.", "The lowest plasmon is taken as the first energy at which ε₁ rises through zero with an ε₂ under 2, or under 5 if that zero is sharp. The strongest peak of energy loss can lie far higher. Over 8 eV ε₁ often grazes zero, so the plasmon can be many eV wide, and another zero could have counted. Its energy hasn't been tested against measurement.", "The remaining notes are on the crystal's structure and ground state.", "r²SCAN puts the magnetic metals Cr, Fe and Co too low in energy beside many of their compounds, so one that has been made can seem unstable, most of all where that element is among its competing phases.", "r²SCAN can give a metal moments that are too large, or that the real one lacks, and can choose the wrong order."], "caution": "The crystal's structure or ground state is in some doubt; see the notes after the results.", "structure": {"cell": {"a": 2.903, "c": 9.123}, "sites": [["Fe", "2g", 0, 0, 0.3341], ["Rh", "1a", 0, 0, 0], ["Al", "1d", 0.5, 0.5, 0.5], ["Al", "2h", 0.5, 0.5, 0.1683]], "relaxed_in": "r²SCAN", "starting_structure": "a calculated one from the Open Quantum Materials Database"}, "values": {"unscreened_plasma_energy_of_free_electrons_eV": 3.2, "polarisation_of_plasmon_and_onset": "across c", "lowest_plasmon_eV": 19.67, "interband_onset_eV": null, "reflectance_percent": {"450 nm": 46, "550 nm": 51, "633 nm": 51, "650 nm": 52}, "permittivity_at_633_nm": {"ε1": -0.06, "ε2": 17}, "interband_ε2": {"0.5 eV": 83, "0.75 eV": 41, "1 eV": 35, "1.25 eV": 27, "1.5 eV": 20, "2 eV": 17, "3 eV": 11, "5 eV": 8.3}, "plasmonic_quality_−ε1/ε2_at_633_nm": 0.0, "colour_CIELAB": {"L*": 76, "a*": -1, "b*": 5, "C*": 5}, "sunlight_absorbed_by_an_opaque_piece_percent": 44, "daylight_through_a_10_nm_film_percent": 28, "width_of_hyperbolic_range_eV": null, "absorption_of_a_small_sphere_in_water_um2_per_um3": {"400 to 700 nm": 18, "700 to 1350 nm": 6.0}, "mean_interband_ε2_from_800_to_2500_nm": 37}, "ground_state": {"method": "r²SCAN", "program": "dft", "energy_above_hull_meV_per_atom": 47, "magnetic_order": "antiferromagnetic"}, "notes_on_the_results": {"notes": ["The free electrons' plasma energy is 3.20 eV (3.5 across c and 2.4 along c). The plasmon is given for light polarised across c, where the crystal conducts best. That polarisation's ε₁ first rises through zero at 1.67 eV, but with an ε₂ of 19 that is too damped to count as a plasmon. The lowest zero that is sharp, or has little loss, is the plasmon at 19.67 eV.", "For light polarised across c, the ε₂ of the transitions between bands is already over 1 at 0.3 eV, the lowest energy that is looked at, so no onset is given. A clear window, in which it stays under 1 just above the plasmon, is looked for only where the plasmon lies under 5 eV.", "At 633 nm, by axis, ε is 0.04 + 17i across c and −0.26 + 16i along c.", "The absorption of a small sphere of it in water has no strong, clear peak between 0.5 and 5 eV, but rises to 46 μm² per μm³ by 5 eV. The sphere's plasmon needs ε₁ near −3.5 and a small ε₂.", "From 2.04 eV to 3.06 eV, ε₁ is negative for one polarisation and positive for another, and that is the widest of several such stretches. But to count as hyperbolic it has to be larger in size than ε₂ in both, and no such range is 0.05 eV wide. Within that stretch it comes nearest at 2.64 eV, where ε is 0.08 + 12i across c and 1.6 + 14i along c.", "The order of its spins splits polarisations that the structure makes alike, so its contrast between polarisations and any hyperbolic range may owe something to that order, and aren't given as values.", "The remaining notes are on the crystal's structure and ground state.", "In its magnetic order, a distortion strains the crystal by up to 2.3%, which is averaged out in the structure that is given."]}, "run_times": {"this_property": ["r²SCAN single point with independent-particle optics (12 atoms, 576 k-points, 139 bands, k·p interpolation between the k-points, spin-polarised): 1.8 min on 16 vCPUs (AMD EPYC)."]}}